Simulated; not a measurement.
{"formula": "Rb2Fe2Br7", "space_group": "P1", "property": "refractive index and optical absorption", "method": {"name": "r²SCAN+U+rVV10 by independent particles, moved to HSE06's gap, without excitons, local fields, phonons or spin–orbit coupling", "program": "dft", "known_error": "We have no test on magnets, and in our tests on 54 other crystals with direct gaps over 1.2 eV, it missed the refractive index measured below the gap by 3% on average."}, "notes": ["Those differ slightly, which adds to the error of any difference between the runs, and can by itself fail a check.", "In a magnet one shift for all transitions is crude, and those within an ion's own shell, which colour many such crystals, are missing.", "The onsets share the error of HSE06's gap. In our tests on 44 magnetic insulators of 3d metals, HSE06 missed the measured gap, mostly an edge of absorption, by 0.7 eV on average, and was usually too wide.", "The remaining notes are on the crystal's structure and ground state.", "In our tests on five chlorides and bromides, the gap in r²SCAN with a U was up to 1.5 eV too narrow.", "r²SCAN+U+rVV10 can choose the wrong magnetic order, or give one to a crystal that really has none.", "With a U, an order of the d orbitals can distort a crystal far more than it really does."], "caution": "Some of these results are doubtful; see the notes after them.", "structure": {"cell": {"a": 6.032, "b": 7.192, "c": 9.181, "alpha": 107.78, "beta": 93.93, "gamma": 90.68}, "sites": [["Rb", "1a", 0, 0, 0], ["Rb", "1a", 0.4928, 0.5419, 0.4846], ["Fe", "1a", 0.1847, 0.0376, 0.4915], ["Fe", "1a", 0.3943, 0.4547, 0.9233], ["Br", "1a", 0.361, 0.8526, 0.2758], ["Br", "1a", 0.4918, 0.1833, 0.6704], ["Br", "1a", 0.4928, 0.7519, 0.8657], ["Br", "1a", 0.51, 0.2914, 0.1095], ["Br", "1a", 0.9797, 0.2672, 0.4099], ["Br", "1a", 0.9837, 0.8276, 0.5892], ["Br", "1a", 0.9874, 0.4393, 0.8981]], "relaxed_in": "r²SCAN+U+rVV10 (U = 2.5 eV on Fe)", "starting_structure": "a calculated one from the Alexandria database"}, "values": {"refractive_index_at_long_wavelengths": 1.85, "electronic_permittivity": 3.44, "refractive_index_at_589_nm": 2.03, "refractive_index_at_589_nm_by_polarisation": {"at 39° from a": 1.93, "at 56° from b": 2.02, "at 36° from c": 2.14}, "birefringence_at_long_wavelengths": 0.057, "birefringence_at_589_nm": 0.207, "abbe_number": null, "onset_of_direct_absorption_at_1_per_μm_eV": 1.6, "onset_above_band_gap_eV": 0.02, "onset_of_direct_absorption_at_10_per_μm_eV": 3.29, "direct_absorption_at_589_nm_per_μm": 0.11, "efficiency_of_an_ideal_solar_cell_0.5_μm_thick_by_direct_absorption_percent": 18.4}, "ground_state": {"method": "r²SCAN+U+rVV10", "program": "dft", "energy_above_hull_meV_per_atom": 59, "magnetic_order": "antiferromagnetic"}, "notes_on_the_results": {"notes": ["Every transition is moved up by 0.61 eV, which makes the least direct gap 1.60 eV, as in HSE06. That is also its band gap, to within 0.02 eV.", "The transition across r²SCAN+U+rVV10's least direct gap is weak: its Kane energy 2|p|²/m is 0.03 eV, as a mean over polarisations. No transition at that point up to 3.0 eV higher has a mean Kane energy of 1 eV.", "Some polarisation reaches 1 per μm at 1.60 eV, but from 1.74 to 2.12 eV none does, and only at 2.19 eV do they all. The first polarisation lies at 37° from a and the last at 46° from a, 60° apart. In between, the strongest absorption falls back to 0.00 per μm, at 1.97 eV.", "Up to 9 eV, the mean ε₂, smoothed by 0.1 eV, has 5 peaks, of which the lowest in energy and the most prominent are 0.69 at 1.6 eV, 1.8 at 3.5 eV, 1.3 at 5.2 eV and 1.7 at 6.4 eV.", "Light of 589 nm lies above the direct gap, so the index there is the real part of a complex one, which we haven't tested and which can change fast with the wavelength. The mean index rises by 0.0857 from 656 to 486 nm, for an Abbe number of 12.2, which doesn't count, since the crystal absorbs at or near those wavelengths.", "The mean indices, the absorption, its onsets and the efficiency are from n and k averaged over the three principal polarisations, whose permittivities are the eigenvalues of the complex tensor. The electronic permittivity is the mean of those eigenvalues in the static limit, and so needn't be the mean index squared. At 589 nm the three polarisations have indices of 1.93, 2.02 and 2.14, and coefficients 4πk/λ of 0.03, 0.05 and 0.26 per μm. The onsets that are given for single polarisations are for linear ones, which needn't be these. Where the polarisations differ much, a real film or powder can be far from their mean, depending on its grains' size and orientation.", "Sunlight (AM1.5G) offers 26.1 mA/cm² above the band gap of 1.58 eV, of which a film 500 nm thick on a mirror, with no reflection at its front, absorbs 15.8. With only the radiative loss of a perfect absorber with that gap, a film's efficiency would be 18.4%.", "A weaker band lies below the main absorption, and the onset at 1 per μm may be either's.", "The remaining notes are on the crystal's structure and ground state.", "The crystal's relaxation began in space group C2/m with 11 atoms in the primitive cell, and didn't keep that symmetry."]}, "run_times": {"this_property": ["HSE06 single point with band energies (22 atoms, 12 k-points, bands at 6 k-points, spin-polarised): 3.7 min on 32 vCPUs (Intel Xeon).", "PBEsol+U single point (22 atoms, 4 k-points, spin-polarised): 37 s on 4 vCPUs (Intel Xeon).", "PBEsol+U single point (22 atoms, 4 k-points, spin-polarised): 8 s on 16 vCPUs (Intel Xeon).", "PBEsol+U search for the lowest filling of the orbitals (22 atoms, 4 k-points, spin-polarised, light settings): 4.9 min on 4 vCPUs (Intel Xeon).", "HSE06 single point with band energies (22 atoms, 12 k-points, bands at 6 k-points, spin-polarised): 14 min on 32 vCPUs (Intel Xeon).", "r²SCAN+U+rVV10 single point with independent-particle optics, 2 runs (22 atoms, 4×4×4 k-mesh, spin-polarised): 5.4 min (1 k-point for the optics, 57 empty bands) and 69 min (149 empty bands, k·p interpolation between the k-points) on 16 vCPUs (Intel Xeon).", "Together these used 30 vCPU-hours."]}}